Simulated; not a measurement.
{"material": "H-WTe₂ on H-MoTe₂, parallel", "series": ["One layer on H-MoTe₂, parallel, on a common lattice: the upper layer changes", "H-WTe₂ on one layer, parallel, on a common lattice: the lower layer changes"], "method": "Plane-wave PAW DFT in VASP, with static nuclei and a dipole correction, for a free-standing stack. It's relaxed in r²SCAN+rVV10 at 380 eV and 12×12 k-points, and again in each of rev-vdW-DF2, optB86b-vdW and LDA, on that method's own lattice. The layers are strained to one lattice, at which their tensions cancel, so there is no moiré. HSE06-D3(BJ) gives single points on the r²SCAN+rVV10 structures, at 350 eV and 9×9 k-points. The RPA is a single point on PBEsol's orbitals at the r²SCAN+rVV10 structures, at 350 eV and 6×6 k-points in a cell 22 Å high, extrapolated from a response of up to 150 eV, without its long-wave term. Levels are generalised Kohn–Sham ones, on the mesh and the lines of symmetry, or for HSE06 on its mesh and at the main method's edges and valleys. Spin–orbit coupling is left out unless it's named, and starts with spin were tried in r²SCAN+rVV10. Each layer's type of structure is assumed, and it may never have been made in that form. The whole upper layer is shifted along the cell's long diagonal, and at each shift only its mean place in the plane is held. Each stacking keeps its symmetry, which in the hollows is threefold. Barriers and stresses are read from a Fourier series through those energies and slopes. Real bilayers switch by moving their walls, so the barrier gives no coercive field. The FFT grids are set by hand, so that compared runs share them, and VASP warns wherever one is under its accurate size.", "definitions": "In the eclipsed stacking the facing anions lie over each other, and the hollow ones are a third and two thirds of the cell's long diagonal from it. A stacking's letters are its planes' sites from the bottom, with capitals for the anions and a space between layers. Two layers are parallel if the sites run the same way from the first plane of each to its second. The binding energy is against the layers alone on the same lattice, per area of one interface, and a spacing is between the facing planes of atoms. The potential's step is the electrostatic potential in the vacuum above less that below, and so is positive where the dipole points up. An electron's vacuum level is that much higher below than above. The polarisation is the dipole per area, which is ε₀ times the step. The moved electrons are those that cross the middle of a gap as the layers are put together.", "known_errors": ["Against measurements, r²SCAN+rVV10's mean absolute error, as a share of their mean, is 16% for the steps of BN's and four dichalcogenides' parallel stacks of 2 to 6 layers (chiefly Wang et al., arXiv:2108.07659, and Cao et al., arXiv:2407.20303; 14 values, mostly too low; 18% in changes between like cases, with 13 of 16 the right way; mark met); 2.8% for a BN bilayer's steps up to 1.7 GPa (arXiv:2609.30491; 5 values, mostly too high; 13% in changes between like cases, with 10 of 10 the right way; mark met); 6% for the splittings at K between the layers of WSe₂ (2 values; 36% in changes between like cases, with 1 of 1 the right way; mark met); 7% for bilayers' shear modes (10 values, mostly too low; 29% in changes between like cases, with 4 of 4 the right way; mark met); 6% for their breathing modes (7 values, mostly too low; 48% in changes between like cases, with 5 of 5 the right way; mark met); 51% for a shear wall's width in WS₂ (Weston et al., arXiv:1911.12664, who don't define it; 1 value, too high; mark missed); 0.3% for hexagonal layers' lattice constants, against their bulk crystals' (11 values, mostly too high; 2.2% in changes between like cases, with 53 of 53 the right way; mark met); 1.6% for the distances between layers' middles, against their bulk crystals' (13 values, mostly too high; 3.4% in changes between like cases, with 67 of 67 the right way; mark met). The marks are our own, and were set beforehand.", "Barriers and binding energies weren't checked against measurements. In an early sample of these bilayers, the bridge's energy differs from the RPA's by 6% (40 cases, and 30% at worst) in r²SCAN+rVV10, and by 77% (40 cases, mostly above, and 124% at worst) in HSE06-D3(BJ). Neither the RPA nor HSE06-D3(BJ) has its own spacings, on which that energy depends steeply.", "The LDA has no long-range dispersion. Its binding energies in an early sample of bilayers differ from r²SCAN+rVV10's by 34% (144 cases, mostly below, and 50% at worst).", "In an early sample, Quantum ESPRESSO differs from VASP by 7% (47 cases, mostly below, and at worst −9.9 against +1.9 mV) in the step, and 11% (56 cases, mostly below, and 18% at worst) in the bridge's energy. Each such percentage is the sum of the differences' sizes over the sum of the values'. A later case can differ by more than the sample's worst.", "A Janus layer's own step differs between the codes through Quantum ESPRESSO's potentials, which were made for PBE. In one MoSSe layer its step is 11% under VASP's with PseudoDojo's and 5% over with SG15's, while harder potentials move VASP's by under 2%.", "Band edges and gaps weren't checked against measurements. These methods' gaps, HSE06's included, are usually under a free layer's quasiparticle gap."], "layers_from_the_bottom": [{"layer": "H-MoTe₂", "structure": "trigonal prismatic (H)", "r²SCAN+rVV10": {"own_lattice_constant_A": 3.536, "strain_percent": 0.06, "size_of_its_own_step_V": 0.0}}, {"layer": "H-WTe₂", "structure": "trigonal prismatic (H)", "r²SCAN+rVV10": {"own_lattice_constant_A": 3.541, "strain_percent": -0.06, "size_of_its_own_step_V": 0.0}}], "symmetry": "The two hollow stackings aren't related by symmetry, so they can differ in energy, and their dipoles needn't be opposite.", "lattice_constant_A": {"r²SCAN+rVV10": 3.538, "rev-vdW-DF2": 3.527, "optB86b-vdW": 3.523, "LDA": 3.47}, "binding_energy_in_the_lower_hollow_meV_per_A2": {"r²SCAN+rVV10": 21.17, "LDA": 13.72}, "stackings": {"first hollow": {"sites": "AbA BcB", "spacing_A": {"r²SCAN+rVV10": 3.59, "rev-vdW-DF2": 3.457, "optB86b-vdW": 3.464, "LDA": 3.353}, "potential's_step_mV": {"r²SCAN+rVV10": -14.7, "rev-vdW-DF2": -14.1, "optB86b-vdW": -12.6, "LDA": -21.7, "HSE06-D3(BJ)": -20.5}, "upward_force_left_on_the_upper_layer_eV_per_A_per_cell": {"HSE06-D3(BJ)": -0.205}, "electrons_moved_up_1e12_per_cm2": {"r²SCAN+rVV10": [0.43]}, "shear_mode_of_rigid_layers_per_cm": {"r²SCAN+rVV10": 13.3, "optB86b-vdW": 14.8, "LDA": 16.6}, "breathing_mode_of_rigid_layers_per_cm": {"r²SCAN+rVV10": 22.0, "rev-vdW-DF2": 23.3, "optB86b-vdW": 23.1, "LDA": 23.8}, "gap_eV": {"r²SCAN+rVV10": 0.967, "rev-vdW-DF2": 0.934, "rev-vdW-DF2 with spin–orbit coupling": 0.664, "optB86b-vdW": 0.941, "LDA": 0.947, "HSE06": 1.276}, "valence_and_conduction_edges_against_the_vacuum_above_eV": {"r²SCAN+rVV10": [-4.878, -3.912], "rev-vdW-DF2": [-4.905, -3.971], "rev-vdW-DF2 with spin–orbit coupling": [-4.635, -3.971], "optB86b-vdW": [-4.855, -3.913], "LDA": [-4.963, -4.016], "HSE06": [-4.993, -3.717]}, "their_places": {"r²SCAN+rVV10": ["K, with 1% and 99% on the layers from the bottom", "K, with 100% and 0% on the layers from the bottom"], "rev-vdW-DF2 with spin–orbit coupling": ["K, with 2% and 98% on the layers from the bottom", "K, with 100% and 0% on the layers from the bottom"], "HSE06": ["K, with 1% and 99% on the layers from the bottom", "K, with 100% and 0% on the layers from the bottom"]}}, "second hollow": {"sites": "AbA CaC", "energy_over_the_first_hollow_meV_per_cell": {"r²SCAN+rVV10": -1.98, "LDA": -3.48, "HSE06-D3(BJ)": -4.05, "RPA@PBEsol": -2.48}, "spacing_A": {"r²SCAN+rVV10": 3.578, "rev-vdW-DF2": 3.443, "optB86b-vdW": 3.449, "LDA": 3.335}, "potential's_step_mV": {"r²SCAN+rVV10": 86.6, "rev-vdW-DF2": 100.0, "optB86b-vdW": 98.3, "LDA": 114.6, "HSE06-D3(BJ)": 79.9}, "upward_force_left_on_the_upper_layer_eV_per_A_per_cell": {"HSE06-D3(BJ)": -0.207}, "electrons_moved_up_1e12_per_cm2": {"r²SCAN+rVV10": [-2.53]}, "shear_mode_of_rigid_layers_per_cm": {"r²SCAN+rVV10": 13.7, "optB86b-vdW": 15.3, "LDA": 17.3}, "breathing_mode_of_rigid_layers_per_cm": {"r²SCAN+rVV10": 22.1, "rev-vdW-DF2": 23.5, "optB86b-vdW": 23.3, "LDA": 24.1}, "gap_eV": {"r²SCAN+rVV10": 1.069, "rev-vdW-DF2": 1.043, "rev-vdW-DF2 with spin–orbit coupling": 0.747, "optB86b-vdW": 1.043, "LDA": 1.055, "HSE06": 1.375}, "valence_and_conduction_edges_against_the_vacuum_above_eV": {"r²SCAN+rVV10": [-4.887, -3.819], "rev-vdW-DF2": [-4.917, -3.875], "rev-vdW-DF2 with spin–orbit coupling": [-4.649, -3.902], "optB86b-vdW": [-4.866, -3.823], "LDA": [-4.965, -3.91], "HSE06": [-5.002, -3.627]}, "their_places": {"r²SCAN+rVV10": ["K, with 0% and 100% on the layers from the bottom", "K, with 100% and 0% on the layers from the bottom"], "rev-vdW-DF2 with spin–orbit coupling": ["K, with 0% and 100% on the layers from the bottom", "0.60 of the way from Γ to K, with 48% and 52% on the layers from the bottom"], "HSE06": ["K, with 0% and 100% on the layers from the bottom", "K, with 100% and 0% on the layers from the bottom"]}}, "bridge": {"sites": "midway between the hollows", "energy_over_the_first_hollow_meV_per_cell": {"r²SCAN+rVV10": 17.13, "LDA": 23.81, "HSE06-D3(BJ)": 39.7, "RPA@PBEsol": 18.63}, "spacing_A": {"r²SCAN+rVV10": 3.715, "LDA": 3.524}, "potential's_step_mV": {"r²SCAN+rVV10": 31.7, "LDA": 39.3, "HSE06-D3(BJ)": 26.4}, "upward_force_left_on_the_upper_layer_eV_per_A_per_cell": {"HSE06-D3(BJ)": -0.186}}, "eclipsed": {"sites": "AbA AbA", "energy_over_the_first_hollow_meV_per_cell": {"r²SCAN+rVV10": 80.98, "LDA": 85.71, "HSE06-D3(BJ)": 178.63}, "spacing_A": {"r²SCAN+rVV10": 4.265, "rev-vdW-DF2": 4.173, "optB86b-vdW": 4.174, "LDA": 4.209}, "potential's_step_mV": {"r²SCAN+rVV10": 18.3, "rev-vdW-DF2": 21.4, "optB86b-vdW": 20.9, "LDA": 18.2, "HSE06-D3(BJ)": 13.5}, "upward_force_left_on_the_upper_layer_eV_per_A_per_cell": {"HSE06-D3(BJ)": -0.138}}}, "sliding_between_the_hollows": {"change_in_the_step_from_the_first_to_the_second_mV": {"r²SCAN+rVV10": 101.3, "rev-vdW-DF2": 114.2, "optB86b-vdW": 110.9, "LDA": 136.2, "HSE06-D3(BJ)": 100.4}, "half_the_change_in_polarisation_pC_per_m": {"r²SCAN+rVV10": 0.449, "rev-vdW-DF2": 0.505, "optB86b-vdW": 0.491, "LDA": 0.603, "HSE06-D3(BJ)": 0.444}, "methods_agree_on_that_change's_sign": "yes", "methods_agree_on_the_lower_hollow": "yes", "barrier_from_the_lower_hollow_meV_per_cell": {"r²SCAN+rVV10": 19.12, "LDA": 27.31}, "barrier_from_the_lower_hollow_meV_per_A2": {"r²SCAN+rVV10": 1.763, "LDA": 2.62}, "barrier_from_the_higher_hollow_meV_per_cell": {"r²SCAN+rVV10": 17.14, "LDA": 23.83}, "largest_shear_stress_out_of_the_lower_hollow_MPa": {"r²SCAN+rVV10": 431.0, "LDA": 661.0}}, "r²SCAN+rVV10_along_the_long_diagonal": {"shift_from_the_eclipsed_stacking_A": [0.0, 1.021, 2.043, 2.554, 3.064, 3.575, 4.086, 5.107], "energy_meV_per_cell": [80.98, 51.27, 0.0, 9.97, 17.13, 8.75, -1.98, 51.0], "spacing_A": [4.265, 3.986, 3.59, 3.659, 3.715, 3.65, 3.578, 3.982], "potential's_step_mV": [18.3, 16.3, -14.7, 1.2, 31.7, 66.2, 86.6, 32.9]}, "r²SCAN+rVV10_structure_in_the_second_hollow": {"cell_A": [[3.0644, -1.7692, 0.0], [3.0644, 1.7692, 0.0], [0.0, 0.0, 25.0]], "fractional_positions": {"Te": "0.0000 0.0000 0.2845; 0.0000 0.0000 0.4283; 0.6667 0.6667 0.5714; 0.6667 0.6667 0.7155", "Mo": "0.3333 0.3333 0.3564", "W": "0.0000 0.0000 0.6435"}}, "run_times": ["r²SCAN+rVV10 relaxation in VASP, 15 runs (3 to 6 atoms): 46 to 420 s each on 8 vCPUs (AMD EPYC, Intel Xeon).", "r²SCAN+rVV10 relaxation in VASP, 6 runs (6 atoms): 339 to 649 s each on 16 vCPUs (AMD EPYC, Intel Xeon).", "r²SCAN+rVV10 single point and bands in VASP, 2 runs (6 atoms): 93 to 115 s each on 16 vCPUs (AMD EPYC).", "r²SCAN+rVV10 single points in VASP, 3 runs (6 atoms): 213 to 578 s each on 8 vCPUs (AMD EPYC, Intel Xeon).", "rev-vdW-DF2 relaxation in VASP, 18 runs (3 to 6 atoms): 13 to 528 s each on 8 vCPUs (AMD EPYC, Intel Xeon).", "rev-vdW-DF2 single point and bands in VASP, 2 runs (6 atoms): 118 to 151 s each on 8 vCPUs (AMD EPYC, Intel Xeon).", "rev-vdW-DF2 single point and bands with spin–orbit coupling in VASP, 2 runs (6 atoms): 411 to 482 s each on 16 vCPUs (AMD EPYC).", "rev-vdW-DF2 single points in VASP, 2 runs (6 atoms): 135 to 257 s each on 8 vCPUs (AMD EPYC).", "optB86b-vdW relaxation in VASP, 18 runs (3 to 6 atoms): 15 to 655 s each on 8 vCPUs (AMD EPYC, Intel Xeon).", "optB86b-vdW single point and bands in VASP, 2 runs (6 atoms): 172 to 314 s each on 8 vCPUs (AMD EPYC).", "optB86b-vdW single points in VASP, 2 runs (6 atoms): 206 to 225 s each on 8 vCPUs (AMD EPYC, Intel Xeon).", "LDA relaxation in VASP, 18 runs (3 to 6 atoms): 18 to 552 s each on 8 vCPUs (AMD EPYC, Intel Xeon).", "LDA single point and bands in VASP, 2 runs (6 atoms): 103 to 158 s each on 8 vCPUs (AMD EPYC).", "LDA single points in VASP, 2 runs (6 atoms): 130 to 217 s each on 8 vCPUs (AMD EPYC).", "HSE06-D3(BJ) single point in VASP, 4 runs (6 atoms): 879 to 1,887 s each on 32 vCPUs (AMD EPYC, Intel Xeon).", "r²SCAN+rVV10 single points with spin in VASP, 2 runs (6 atoms): 486 to 823 s each on 8 vCPUs (AMD EPYC).", "r²SCAN+rVV10 single points of the layers, together and alone, in VASP, 2 runs (6 atoms): 140 to 194 s each on 8 vCPUs (AMD EPYC).", "RPA single point on PBEsol's orbitals in VASP, 3 runs (6 atoms): 1,996 to 3,866 s each on 32 vCPUs (AMD EPYC, Intel Xeon)."]}